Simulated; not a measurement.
{"formula": "Tl2Sr(SeO4)2", "space_group": "R-3m", "property": "Bader charges", "method": {"name": "r²SCAN, with Bader's analysis of the density", "program": "our DFT code", "known_error": "In our tests on over 100 crystals, our DFT code's and VASP's mean charges of an element differed by 0.01 e in the median, and by about 0.3 e at most, in perchlorates, where our DFT code's match a calculation with all the electrons."}, "notes": ["A Bader charge is not an oxidation state: in a salt it's usually smaller, and in an alloy it also counts how the atoms share the space.", "Our own script averages the atoms' charges, and gives any maximum of the density on a bond between two like atoms of a non-metal or metalloid to those atoms.", "The values leave out spin–orbit coupling.", "The remaining notes are on the crystal's structure and ground state.", "The gap in r²SCAN is typically 20 to 30% too narrow, by our tests."], "structure": {"cell": {"a": 5.749, "c": 22.287}, "sites": [["Tl", "6c", 0, 0, 0.2017], ["Sr", "3a", 0, 0, 0], ["Se", "6c", 0, 0, 0.3954], ["O", "6c", 0, 0, 0.3216], ["O", "18h", 0.1566, 0.8434, 0.5802]], "relaxed_in": "r²SCAN", "starting_structure": "a calculated one from the Materials Cloud three-dimensional crystals database, as copied in the data set Massive Atomic Diversity"}, "values": {"mean_charges_e": {"Tl": 0.85, "Sr": 1.72, "Se": 2.94, "O": -1.16}, "mean_basin_volumes_Å3": {"Tl": 26.5, "Sr": 17.6, "Se": 8.2, "O": 15.7}}, "ground_state": {"method": "r²SCAN", "program": "our DFT code", "energy_above_hull_meV_per_atom": 0, "magnetic_order": "none"}, "run_times": {"this_property": ["Our DFT code, r²SCAN single point with Bader charges (13 atoms, 196 k-points): 15 s on 4 vCPUs (AMD EPYC)."]}}